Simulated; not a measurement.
{"formula": "Ba3Rh(CN)3", "space_group": "P6_3/m", "property": "surface energy and band edges", "of": {"face": "(1 0 -1 0)", "termination": "N, with Ba at 0.32 Å beneath it as cut"}, "method": {"name": "r²SCAN on a slab, with HSE06 for the band edges that are marked so", "program": "dft", "known_error": "In our tests on ten faces, ionisation energies were on average 0.4 eV off in HSE06 and 0.8 in r²SCAN, and up to 1.1 and 1.7 too low (MgO), and seven faces' affinities 0.3 and 0.4 eV off on average, and up to 0.9 and 1.2; the surface energy is untested."}, "notes": ["The cut breaks 7.4 Ba–C (3.00 to 3.15 Å) and 7.4 Ba–N (2.76 to 3.20 Å) bonds per nm², for the two new faces together.", "The slab is bare and stoichiometric. A learned potential (PET-OMat) chose its cut and starting positions, from which r²SCAN relaxed it, with its middle held. A reconstruction may have been missed."], "structure": {"cell": {"a": 9.269, "c": 5.818}, "sites": [["Ba", "6h", 0.3755, 0.0688, 0.25], ["Rh", "2c", "1/3", "2/3", 0.25], ["C", "6h", 0.1458, 0.698, 0.25], ["N", "6h", 0.0286, 0.7244, 0.25]], "relaxed_in": "r²SCAN", "starting_structure": "a calculated one from the Materials Project", "slab": {"atoms": 60, "thickness_A": 24.1, "surface_cell": {"a": 5.82, "b": 9.27, "gamma": 90.0}}}, "values": {"surface_energy_J_per_m2": 0.48, "ionisation_energy_eV": 1.84, "electron_affinity_eV": 1.29, "ionisation_energy_hse06_eV": 2.0, "electron_affinity_hse06_eV": 1.03, "gap_at_face_eV": 0.55, "tensile_surface_stress_averaged_over_directions_N_per_m": 0.4, "outer_atoms_move_out_from_slab_middle_A": {"N": -0.1}}, "ground_state": {"method": "r²SCAN", "program": "dft", "energy_above_hull_meV_per_atom": 0, "magnetic_order": "none"}, "notes_on_the_results": {"notes": ["The band edges in HSE06 rest on its gap for the crystal, of 0.97 eV. In our tests on eight semiconductors of Ru or Ir, HSE06's gaps were 0.3 eV wider than measured on average, and r²SCAN's were the nearer in six.", "The remaining notes are on the crystal's structure and ground state.", "At its size, the gap in r²SCAN is typically 20 to 40% too narrow, by our tests, and can be under half the real one."]}, "run_times": {"this_property": ["The learned potential PET-OMat, first guess at the structure, which DFT may not use (20 atoms): 11 s on 4 vCPUs (AMD EPYC).", "The learned potential PET-OMat, screening and relaxations of candidate slabs, 4 runs: from 2.1 min (at most 128 atoms, 1 face) to 14 min (at most 128 atoms, 14 faces) on 16 vCPUs (AMD EPYC), summing to 27 min.", "r²SCAN relaxation in a fixed cell, 7 runs (cell with vacuum): from 17 s (40 atoms, 9 k-points, 7 steps) to 1.9 min (100 atoms, 8 k-points, 6 steps) on 16 vCPUs (AMD EPYC), summing to 5.3 min.", "r²SCAN single point, 9 runs: from 10 s (40 atoms, 9 k-points, cell with vacuum) to 59 s (100 atoms, 10 k-points, cell with vacuum) on 16 vCPUs (AMD EPYC), summing to 4.3 min.", "r²SCAN single point, 3 runs: from 27 s (20 atoms, 100 k-points) to 28 s (40 atoms, 6 k-points, cell with vacuum) on 4 vCPUs (AMD EPYC), summing to 82 s.", "r²SCAN single point with band energies, 3 runs (cell with vacuum): from 50 s (60 atoms, 36 k-points, bands at 6 k-points) to 2.4 min (100 atoms, 10 k-points, bands at 18 k-points) on 16 vCPUs (AMD EPYC), summing to 4.2 min.", "r²SCAN single point with band energies, 2 runs (20 atoms, bands at 1 k-point): 13 s (45 k-points) and 15 s (80 k-points) on 4 vCPUs (AMD EPYC).", "HSE06 single point with band energies (20 atoms, 45 k-points, bands at 2 k-points): 44 s on 16 vCPUs (AMD EPYC).", "HSE06 single point, 4 runs: from 1.8 min (20 atoms, 45 k-points) to 19 min (60 atoms, 3 k-points, cell with vacuum) on 16 vCPUs (AMD EPYC), summing to 44 min.", "Together these used 23 vCPU-hours.", "These runs were for 3 cuts of its faces together."]}}